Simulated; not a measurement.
{"formula": "MgSO4", "space_group": "Pnma", "property": "relaxed structure and formation energy", "method": {"name": "r²SCAN", "program": "dft", "known_error": "On oxides and halides in our tests, it missed measured formation enthalpies by 0.07 eV per atom and volumes by 1% on average. Its competing phases and elements may have used any of our builds. Put on one zero, their energies agreed within 0.13 meV per atom in nine of ten, but about one magnetic run in fifty ended in another state."}, "notes": ["A learned potential took the relaxation's first steps, and DFT finished it. No distortion of lower symmetry was looked for, except any that an order of spins or orbitals brings, so the crystal may be unstable against one.", "The hull is built from a list of measured and predicted phases of these elements, in the same method. Most of those were relaxed by a learned potential and then loosely by DFT, which in a few left the potential's cell as it was.", "A label such as O1 counts that element's sites, in the structure's order.", "The formation energy is relative to hcp Mg, orthorhombic S₈ and O₂ molecules.", "The gap in r²SCAN is typically 20 to 30% too narrow, by our tests."], "structure": {"cell": {"a": 8.611, "b": 6.66, "c": 4.756}, "sites": [["Mg", "4a", 0, 0, 0], ["S", "4c", 0.1788, 0.25, 0.476], ["O", "4c", 0.1244, 0.25, 0.7728], ["O", "4c", 0.3529, 0.25, 0.4613], ["O", "8d", 0.1249, 0.0674, 0.3367]], "relaxed_in": "r²SCAN", "before_relaxation": {"source": "a measured one from the Crystallography Open Database", "space_group": "Pnma", "cell": {"a": 8.579, "b": 6.695, "c": 4.744}, "sites": [["Mg", "4a", 0, 0, 0], ["S", "4c", 0.1795, 0.25, 0.474], ["O", "4c", 0.1248, 0.25, 0.77], ["O", "4c", 0.3535, 0.25, 0.4612], ["O", "8d", 0.1257, 0.069, 0.3347]]}}, "values": {"formation_energy_eV_per_atom": -2.117, "energy_above_hull_meV_per_atom": 5, "cohesive_energy_eV_per_atom": 4.79, "band_gap_eV": 6.64, "gap_is_direct": false, "least_direct_gap_eV": 6.69, "density_g_per_cm3": 2.93, "volume_Å3_per_atom": 11.36, "magnetic_order": "none", "dimensions_of_bonding": 3, "is_polar": false, "nearest_neighbours_Å": {"S–O": 1.46, "Mg–O": 1.98}, "neighbours": {"Mg": "6 O (2 at 1.98, 2 at 2.10 and 2 at 2.26 Å) [MgO₆ octahedron, uneven bonds, angles 75 to 105°]", "S": "4 O (2 at 1.46, 1 at 1.49 and 1 at 1.50 Å)", "O1": "1 S at 1.49 Å and 2 Mg at 2.26 Å", "O2": "1 S at 1.50 Å and 2 Mg at 2.10 Å", "O3": "1 S at 1.46 Å and 1 Mg at 1.98 Å"}, "shortest_distances_of_other_pairs_Å": {"Mg–Mg": 3.33}, "lowest_mixture_of_other_formulas": [{"formula": "Mg3O(SO4)2", "space_group": "P2_1/m", "share_of_atoms": 0.583, "formation_energy_eV_per_atom": -2.224, "structure_is_by_analogy": true}, {"formula": "MgS2O7", "space_group": "P-1", "share_of_atoms": 0.417, "formation_energy_eV_per_atom": -1.793, "structure_is_from": "the Materials Project"}], "energy_above_that_mixture_meV_per_atom": -73}, "measured": ["Measured at an unlisted temperature: a = 8.579 Å, b = 6.695 Å and c = 4.744 Å (Weil, Acta Crystallographica E, 2007; COD 2214531). The relaxed volume is 0.1% larger. In the measured cell, the relaxed fractional coordinates put every atom within 0.02 Å of its measured place.", "The measured enthalpy of formation is −2.219 eV per atom, at 298 K, by acid solution calorimetry, taken here to be of the form with space group Pnma (Ko, Bureau of Mines Report of Investigations 8409, 1979).", "The measured standard entropy is 15.27 J/(K·mol of atoms), at 298.15 K (assessed by Stern and Weise, NSRDS-NBS 7, 1966).", "The measured linear thermal expansion is 13.7 × 10⁻⁶/K, at 300 K, by neutron diffraction, on a powder (Fortes et al., Journal of Applied Crystallography, 2007).", "The measured highest Raman-active phonon that isn't an LO mode is 1256 cm⁻¹, by Raman spectroscopy, on a powder (Wang et al., Geochimica et Cosmochimica Acta, 2006).", "A measured enthalpy of formation is usually for about 298 K, and from the elements in their standard states. It includes zero-point motion and the heat that the compound and its elements take up from 0 K, which a calculated formation energy leaves out.", "Measured on MgSO4 (phase not stated): cohesive energy 2708.1 kJ/mol (enthalpy of atomisation at 298 K).", "Measured on MgSO4 (phase not stated): cohesive energy 4.668 eV per atom (from formation enthalpy).", "Measured on MgSO4 (Cmcm): density 2.93 g/cm³.", "Measured on MgSO4 (orthorhombic): density 2.908 g/cm³ (calculated from X-ray cell).", "Measured: formation enthalpy -1290 kJ/mol (powder, 298.15 K, HCl solution calorimetry by Ko and Daut).", "Measured: volume 11.35 Å³/atom (293 K, diffraction).", "Measured: volume 11.35 Å³/atom (diffraction)."], "notes_on_the_results": {"notes": ["Through its 6 O, Mg shares edges with 2 Mg, and corners with 6 S. Through its 4 O, S shares corners with 6 Mg.", "The crystal lies 5 meV per atom above another structure of this formula, a measured one (COD 2300128) in space group Cmcm. That structure has a formation energy of −2.123 eV per atom and 11.0 Å³ per atom, and is listed with 12 atoms in its primitive cell. On its own mesh of k-points, that structure's gap is 6.6 eV in r²SCAN.", "The relaxed crystal is itself among the listed phases, one from the Materials Project, and the Materials Project or the COD lists a sample in its space group.", "No moments survive from a start with parallel spins.", "The band gap is indirect, from the zone-boundary point k = (0, 0.5, 0) to Γ. The least direct gap lies at Γ. Here k is in the reciprocal axes of the conventional cell."]}, "run_times": {"relaxation_and_ground_state": ["The learned potential PET-MAD, first guess at the structure, which DFT may not use (24 atoms): 23 s on 4 vCPUs (Intel Xeon).", "r²SCAN single point, 2 runs (24 atoms): 9 s (36 k-points, spin-polarised) and 11 s (144 k-points) on 4 vCPUs (AMD EPYC).", "r²SCAN relaxation (24 atoms, 36 k-points, 4 steps): 6 s on 16 vCPUs (AMD EPYC).", "r²SCAN single point with band energies (24 atoms, 36 k-points, bands at 69 k-points): 8 s on 16 vCPUs (AMD EPYC).", "r²SCAN single point with band energies (24 atoms, 36 k-points, bands at 16 k-points): 8 s on 4 vCPUs (AMD EPYC).", "Together these used 7.1 vCPU-minutes."]}}